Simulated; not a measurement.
{"formula": "Ca(OH)2", "space_group": "P-3m1", "property": "the elastic constants, and the bulk, shear and Young's moduli", "method": {"name": "small strains, starting from the crystal as relaxed in RPBE", "program": "our DFT code", "run_in": "RPBE", "as_run": ["Our DFT code strained the relaxed crystal, in RPBE."], "by_quantity": ["bulk modulus: RPBE, Hill's mean"], "in_general": "The cell is strained slightly along each independent direction, its atoms are relaxed, and the elastic constants are read from the stresses, in the ground state's own method and magnetic order. The moduli are Hill's means for a dense polycrystal at 0 K. They say how a perfect crystal gives at first, and nothing of when it yields or breaks. Our DFT code, VASP or ABINIT gives the forces and stresses, and our own scripts fit the constants to them. Outside our DFT code they also relax the atoms, and they correct VASP's stress for its cutoff."}, "notes": ["Our DFT code strained the relaxed crystal, in RPBE."], "caution": "Some of these results are doubtful; see the notes after them.", "values": {"bulk_modulus_in_GPa": 14, "shear_modulus_in_GPa": 11, "Young's_modulus_in_GPa": 26}, "structure": {"cell": {"a": 3.691, "c": 5.676}, "sites": [["Ca", "1a", 0, 0, 0], ["O", "2d", "1/3", "2/3", 0.2018], ["H", "2d", "1/3", "2/3", 0.3722]], "relaxed_in": "RPBE", "starting_structure": "a measured one from the Crystallography Open Database"}, "notes_on_the_results": {"notes": ["Elastic constants in GPa (atoms relaxed under strains of about 1%, x along a and y in the plane of a and b): C₁₁ = 79.2, C₁₂ = 22.7, C₁₃ = 0.4, C₃₃ = 4.2, C₄₄ = 3.8, C₁₄ = −0.2.", "A polycrystal, by Hill's mean: bulk modulus 13.6 GPa, shear modulus 10.9 GPa, Young's modulus 25.9 GPa, Poisson's ratio 0.18. The crystal is so anisotropic that the mean is only a rough guide, since Reuss's and Voigt's bounds put the bulk modulus between 3.9 and 23.3 GPa and the shear modulus between 5.4 and 16.4 GPa."], "on_the_method": {"caveats": ["Its layers, chains or molecules are all but unbound in this functional, so its volume probably depends on where the relaxation stopped."]}}, "run_times": {"this_calculation": ["Our DFT code, RPBE relaxation in a fixed cell for the elastic constants, 5 runs (5 atoms, 320 k-points): from 1 s (1 step) to 8 s (5 steps) on 4 vCPUs (Intel Xeon), summing to 33 s."]}}